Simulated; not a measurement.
{"formula": "YScIr2Ga4", "space_group": "Amm2", "property": "plasma frequency and Fermi velocity", "method": {"name": "r²SCAN", "program": "The DFT code and BoltzTraP2 26.3.1", "known_error": "In our tests on 28 metals, its plasma frequencies missed the measured ones by 13% in the median and were mostly too high, most of all in the magnets Fe and FeSn, at 1.7 and 2.6 times the measured."}, "notes": ["BoltzTraP2 interpolated the bands from 1777 irreducible k-points. The sums over the Fermi surface are at 300 K, without spin–orbit coupling. The plasma frequency is Drude's, unscreened. All electrons are taken to have one mean free path λ, which isn't calculated. Correlations that make electrons heavier are left out."], "structure": {"cell": {"a": 6.648, "b": 4.251, "c": 9.887}, "sites": [["Y", "2a", 0, 0, 0], ["Sc", "2b", 0.5, 0, 0.1645], ["Ir", "2a", 0, 0, 0.2861], ["Ir", "2b", 0.5, 0, 0.8783], ["Ga", "4c", 0.2024, 0, 0.7148], ["Ga", "4c", 0.3069, 0, 0.4451]], "relaxed_in": "r²SCAN", "starting_structure": "a calculated one from the Open Quantum Materials Database"}, "values": {"plasma_frequency_eV": 4.66, "rms_fermi_velocity_1e5_m_per_s": 5.06, "resistivity_times_mean_free_path_1e-16_ohm_m2": 12.3, "lowest_plasma_frequency_eV": 4.27, "highest_plasma_frequency_eV": 5.35, "resistivity_times_mean_free_path_along_best_axis_1e-16_ohm_m2": 9.74, "resistivity_times_mean_free_path_along_worst_axis_1e-16_ohm_m2": 14.5}, "ground_state": {"method": "r²SCAN", "program": "dft", "energy_above_hull_meV_per_atom": 50, "magnetic_order": "none"}, "notes_on_the_results": {"notes": ["The plasma frequency is 5.35 eV along b, 4.28 along c and 4.27 along a, with a root mean square of 4.66. On their own k-mesh, these sums have 0.57 states per eV and atom at the Fermi level.", "The resistivity times λ is 9.74 × 10⁻¹⁶ Ω m² along b, 13.7 along c and 14.5 along a, with a harmonic mean of 12.3."]}, "run_times": {"this_property": ["r²SCAN single point with band energies (8 atoms, 320 k-points, bands at 108 k-points): 32 s on 4 vCPUs (AMD EPYC).", "r²SCAN single point with band energies, 6 runs (8 atoms, 320 k-points): from 17 s (bands at 261 k-points) to 41 s (bands at 1,777 k-points) on 16 vCPUs (AMD EPYC), summing to 2.6 min.", "BoltzTraP2, band interpolation and Boltzmann transport, 4 runs (8 atoms, 6 bands): from 7 s (108 irreducible k-points) to 17 s (1,777 irreducible k-points) on 4 vCPUs (AMD EPYC), summing to 39 s.", "Together these used 46 vCPU-minutes."]}}